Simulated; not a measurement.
{"formula": "Rb2SnBrCl5", "space_group": "I4mm", "property": "refractive index and optical absorption", "method": {"name": "r²SCAN+rVV10 by independent particles, moved to HSE06's gap, without excitons, local fields, phonons or spin–orbit coupling", "program": "dft", "known_error": "In our tests on 54 crystals with direct gaps over 1.2 eV, it missed the refractive index measured below the gap by 3% on average, while Abbe numbers were about a quarter too high, and absorption near the edge was often only half the measured."}, "notes": ["The onsets share the error of HSE06's gap. In our tests on 31 oxides and halides of Zn, Cd, Ga, In, Ge, Sn or Sb, HSE06's gap was nearly always narrower than the measured one, by 0.55 eV on average.", "The remaining notes are on the crystal's structure and ground state.", "The gap of a halide in r²SCAN+rVV10 is typically 25 to 35% too narrow, by our tests."], "caution": "Some of these results are doubtful; see the notes after them.", "structure": {"cell": {"a": 7.16, "c": 10.134}, "sites": [["Rb", "4b", 0, 0.5, 0], ["Sn", "2a", 0, 0, 0.2499], ["Br", "2a", 0, 0, 0.5057], ["Cl", "2a", 0, 0, 0.0087], ["Cl", "8c", 0.2417, 0.2417, 0.2503]], "relaxed_in": "r²SCAN+rVV10", "starting_structure": "a calculated one from the Alexandria database"}, "values": {"refractive_index_at_long_wavelengths": 1.76, "electronic_permittivity": 3.11, "refractive_index_at_589_nm": 1.8, "refractive_index_at_589_nm_by_polarisation": {"across c": 1.79, "along c": 1.82}, "birefringence_at_long_wavelengths": 0.025, "birefringence_at_589_nm": 0.031, "abbe_number": 30, "onset_of_direct_absorption_at_1_per_μm_eV": 3.75, "onset_above_band_gap_eV": 0.45, "onset_of_direct_absorption_at_10_per_μm_eV": 4.61, "direct_absorption_at_589_nm_per_μm": 0, "efficiency_of_an_ideal_solar_cell_0.5_μm_thick_by_direct_absorption_percent": 0.7}, "ground_state": {"method": "r²SCAN+rVV10", "program": "dft", "energy_above_hull_meV_per_atom": 4, "magnetic_order": "none"}, "notes_on_the_results": {"notes": ["Every transition is moved up by 0.79 eV, which makes the least direct gap 3.30 eV, as in HSE06. That is also its band gap.", "The transition across r²SCAN+rVV10's least direct gap, at Γ, is weak: its Kane energy 2|p|²/m is 0.16 eV, as a mean over polarisations (0.24 across c and 0.00 along c). That is summed over the 2 transitions within about 0.03 eV of the lowest. The first transition at that point whose mean Kane energy is 1 eV or more lies 0.70 eV higher.", "Direct absorption that is under 1 per μm, but can still matter in a thick piece, begins at the least direct gap of 3.30 eV.", "Some polarisation reaches 1 per μm at 3.71 eV, and at 3.99 eV all of them do, a spread of 0.28 eV. By axis, it is first reached at 3.99 eV across c and 3.71 eV along c.", "Up to 10 eV, the mean ε₂, smoothed by 0.1 eV, has peaks of 0.96 at 5.1 eV and 3.7 at 7.6 eV.", "Spin–orbit coupling, which is left out, narrows the least direct gap by 0.11 eV, and may move the onsets by as much."]}, "run_times": {"this_property": ["HSE06 single point with band energies (9 atoms, 75 k-points, bands at 4 k-points): 28 s on 16 vCPUs (AMD EPYC).", "r²SCAN+rVV10 single point with independent-particle optics (9 atoms, 75 k-points, 84 bands, k·p interpolation between the k-points): 60 s on 4 vCPUs (Intel Xeon).", "r²SCAN+rVV10 single point with independent-particle optics (9 atoms, 75 k-points, 1 k-point for the optics, 20 empty bands): 39 s on 4 vCPUs (Intel Xeon).", "Together these used 14 vCPU-minutes."]}}